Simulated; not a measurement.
{"formula": "La4RhIrTe2", "space_group": "P2/m", "property": "electric field gradients and quadrupole couplings", "method": {"name": "r²SCAN+rVV10", "program": "dft", "known_error": "These runs use's own PAW data, which differ from the ground state's."}, "notes": ["The gradients are for atoms at rest. Vzz is the tensor's principal value of largest size. A coupling is the size of eQVzz/h, for the isotope's tabulated quadrupole moment Q (Stone, IAEA, INDC(NDS)-0833, 2021). A site's number counts its element's sites in the structure's order.", "Spin–orbit coupling is left out, which can move the gradients at and beside Ir and Te. In our tests it moved some heavy elements' by next to nothing, and Bi's in Bi₂Se₃ by over half."], "caution": "Some of these results are doubtful; see the notes after them.", "structure": {"cell": {"a": 7.379, "b": 4.272, "c": 7.968, "beta": 108.01}, "sites": [["La", "2m", 0.2642, 0, 0.7903], ["La", "2n", 0.2384, 0.5, 0.2095], ["Rh", "1a", 0, 0, 0], ["Ir", "1e", 0.5, 0.5, 0], ["Te", "1f", 0, 0.5, 0.5], ["Te", "1g", 0.5, 0, 0.5]], "relaxed_in": "r²SCAN+rVV10", "starting_structure": "a calculated one from the Alexandria database"}, "values": {"sites": {"La1": {"Vzz_1e21_V_per_m2": -2.65, "asymmetry": 0.19, "isotope": "139La", "quadrupole_coupling_size_MHz": 13.2, "highest_NQR_line_MHz": 2.82}, "La2": {"Vzz_1e21_V_per_m2": -2.38, "asymmetry": 0.12, "isotope": "139La", "quadrupole_coupling_size_MHz": 11.8, "highest_NQR_line_MHz": 2.53}, "Rh": {"Vzz_1e21_V_per_m2": -3.61, "asymmetry": 0.08}, "Ir": {"Vzz_1e21_V_per_m2": -10.2, "asymmetry": 0.3, "Vzz_axis": "at 62° to its shortest bond (to La)", "isotope": "191Ir", "quadrupole_coupling_size_MHz": 200, "highest_NQR_line_MHz": 102}, "Te1": {"Vzz_1e21_V_per_m2": 7.06, "asymmetry": 0.04}, "Te2": {"Vzz_1e21_V_per_m2": 6.95, "asymmetry": 0.08}}}, "ground_state": {"method": "r²SCAN+rVV10", "program": "dft", "energy_above_hull_meV_per_atom": 48, "magnetic_order": "none"}, "notes_on_the_results": {"notes": ["At Ir, a coarser mesh of k-points changes the gradient by 6%.", "By Löwdin's projections in the DFT code, Ir's d orbitals hold 8.22 electrons, and dxy + dx²−y² − (dxz + dyz)/2 − dz² is −0.02, with z along the axis of Vzz. These counts move charge from anions to cations, so they compare only between sites with like neighbours, and to about 0.03 electron. A positive imbalance makes Vzz more positive, but uneven p orbitals, which aren't counted, often outweigh it.", "The gradient at Ir is less sure than the known error says.", "At La1, La2, Rh, Te1 and Te2, a coarser mesh of k-points may change the gradient by up to a quarter, or by 0.04 × 10²¹ V/m² where it is small."]}, "run_times": {"this_property": ["r²SCAN+rVV10 single point with electric field gradients (8 atoms, 1,728 k-points): 2.1 min on 16 vCPUs (Intel Xeon).", "r²SCAN+rVV10 single point with electric field gradients on a coarser k-mesh as a check (8 atoms, 800 k-points): 1.7 min on 4 vCPUs (Intel Xeon).", "r²SCAN+rVV10 single point (8 atoms, 384 k-points): 19 s on 16 vCPUs (AMD EPYC).", "Together these used 45 vCPU-minutes."]}}